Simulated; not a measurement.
{"formula": "Fe2BP3O12", "space_group": "P6_3/m", "property": "effective masses", "method": {"name": "r²SCAN+U without spin–orbit coupling or phonons, as the bare bands' conductivity masses, averaged over each edge's carriers at 300 K", "program": "The DFT code and BoltzTraP2 26.3.1"}, "notes": ["A carrier's mass is the harmonic mean over directions.", "The distance to the next band is the least at one k-point, among the states within 0.1 eV of the edge.", "The moments are held in their order, which a real crystal may have lost at 300 K. Another order, even of nearly the same energy, can halve or double a heavy mass.", "Values are capped at 50 mₑ. A heavier mass is only rough, and the interpolation's noise can make it far too light.", "These masses can depend strongly on the U, and with the same U two codes differed by a quarter in one of our tests. Real carriers in such a crystal may hop as small polarons, which are left out.", "The remaining notes are on the crystal's structure and ground state.", "In our tests on oxides, the gap in r²SCAN with a U missed measured ones by 0.5 eV on average, and was about as often too wide as too narrow.", "r²SCAN+U can choose the wrong magnetic order, or give one to a crystal that really has none."], "caution": "Some of these results are doubtful; see the notes after them.", "structure": {"cell": {"a": 8.038, "c": 7.439}, "sites": [["Fe", "4f", "1/3", "2/3", 0.0484], ["B", "2a", 0, 0, 0.25], ["P", "6h", 0.3601, 0.0451, 0.25], ["O", "6h", 0.0576, 0.1902, 0.25], ["O", "6h", 0.1251, 0.5219, 0.25], ["O", "12i", 0.1629, 0.7298, 0.5798]], "relaxed_in": "r²SCAN+U (U = 2.5 eV on Fe)", "starting_structure": "a measured one from the Crystallography Open Database"}, "values": {"electron_mass_mₑ": "over 50", "electron_masses_by_direction_mₑ": {"in the ab plane": "over 50", "along c": "over 50"}, "electron_density_of_states_mass_mₑ": 28, "effective_density_of_conduction_states_at_300_K_per_cm3": 3.8e+21, "conduction_bottom_at": "Γ", "distance_to_the_next_conduction_band_of_its_spin_eV": 0.0, "hole_mass_mₑ": 13, "hole_masses_by_direction_mₑ": {"in the ab plane": 24, "along c": 7.0}, "hole_density_of_states_mass_mₑ": 20, "effective_density_of_valence_states_at_300_K_per_cm3": 2.2e+21, "valence_top_at": "L", "distance_to_the_next_valence_band_of_its_spin_eV": 0.0}, "ground_state": {"method": "r²SCAN+U", "program": "dft", "energy_above_hull_meV_per_atom": 0, "magnetic_order": "antiferromagnetic"}, "notes_on_the_results": {"notes": ["Electrons, whose edge lies at Γ: 81 mₑ in the ab plane and 230 along c, with a harmonic mean of 100. Their density-of-states mass, with all bands and valleys, is 28.2 mₑ. At the edge's own wavevector, the next band of its spin lies 0.08 eV higher. Among the states within 0.1 eV of the edge, that vertical distance falls to zero."], "on_the_method": {"known_error": "We have no test on magnets or on bands as narrow as its electrons' and holes', whose masses depend strongly on the functional and the U, and whose real carriers often hop as small polarons."}}, "run_times": {"this_property": ["r²SCAN+U single point with band energies, 5 runs (36 atoms, 5×5×5 k-mesh, spin-polarised): from 31 s (bands at 28 k-points) to 2.5 min (bands at 320 k-points) on 16 vCPUs (AMD EPYC), summing to 7.3 min.", "BoltzTraP2, band interpolation and Boltzmann transport (36 atoms, 26 bands, 225 irreducible k-points): 10 s on 4 vCPUs (AMD EPYC).", "Together these used 2.0 vCPU-hours."]}}